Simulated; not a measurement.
{"step": "CFO* → CO* + F*", "face": "Rh(211)", "about": "Part of a network of reactions for the thermal atomic layer deposition of Rh on itself. The slab was cut from the crystal at rev-vdW-DF2's lattice (a = 3.811 Å), and is 8.4 Å thick, with its lowest 50% of atoms held. It has (111) terraces three atoms wide, between (100) steps. In rev-vdW-DF2's tests of this slab with Cl, CO and an adatom, a finer k-mesh than the energies' moved an energy of adsorption by up to 0.02 eV (1.3%), a wider cell (where the site was the same) by 0.006 eV (0.4%), and more held layers by 0.03 eV (1.7%), where the percentages are of those energies' mean size. The clean slab has no moment in rev-vdW-DF2, but r²SCAN+rVV10 has a magnetic state that is 2 meV an atom lower, which isn't used.", "method": "Plane-wave PAW DFT in our DFT code. rev-vdW-DF2 made the structures and vibrations, from starts that learned potentials proposed, and r²SCAN+rVV10, optB88-vdW and RPBE are single points on those structures. optB88-vdW is close kin to rev-vdW-DF2, so their agreement shows little, and RPBE has no dispersion, so it binds large fragments too weakly. A star marks what is adsorbed. Each fragment is alone in its cell on a clean face, where a film that grows is crowded and rough. Energies are electronic, with no zero-point energy unless they say so. The slab is Rh72, with its lowest 36 atoms held, in a cell of 1.07 nm² by 25 Å, with a dipole correction. Its k-mesh is 2×2 shifted for structures and 3×3 for energies, which are extrapolated from a Gaussian smearing of 0.2 eV. Each energy had a search for lower electronic states. rev-vdW-DF2's also tested for a magnet, and the other methods have spin only where it found one. Wavenumbers are with the slab held still, so by the reduced mass the stretch of a bond to one of its atoms is too low, by up to about half where that atom is much the lighter. Reactants and products are each at their lowest found, and apart, from runs that aren't among those timed here. Atoms count as bonded within 1.22 times the sum of their covalent radii plus 0.1 Å, and hollows of different stacking aren't told apart.", "search": "The learned potential PET-MAD began 18 scans and 40 guesses with the bonds half made, and refined the lowest, which it also tried at 24 other places. Another learned potential climbed from 32 copies of the lowest tops. DFT tried 2 of the lowest paths, and a lower one may exist. Moves between sites and conformers are taken to be faster than the step. One calculator jumped between all these structures, which is the likely cause of any warning on its trajectory's energy.", "known_errors": ["Against 15 barriers of small molecules on Ru, Rh, Ir and NiAl, derived from measurements (three are those of functionals that match molecular beams, one of them RPBE), the mean absolute error was 0.41 eV (46% of the mean size) in rev-vdW-DF2, 0.50 (55%) in r²SCAN+rVV10, 0.35 (39%) in optB88-vdW and 0.16 (18%) in RPBE. On average rev-vdW-DF2 put the 7 from the gas 0.56 eV (77%) too low, the 5 splittings on the surface 0.29 eV (31%) too low and the 3 recombinations 0.28 eV (22%) too high. In rev-vdW-DF2, 29 differences between them of over 0.2 eV (0.87 on average) were 58% off, and 86% had the right sign. So rev-vdW-DF2 missed our pass mark (0.2 eV and 25%, with differences under 50% off and 85% right in sign). RPBE met it. Trends between faces are barely tested. No measured case had a halogen, a precursor or a large ligand, or was on Mo or a silicide.", "A random 162 steps were searched again on PET-MAD alone, about three times as hard and from another seed. In rev-vdW-DF2 its top was over 0.1 eV lower (about 14% of a typical barrier) in 24, and that much higher in 11. Only 10 of the lower ones were converged saddles that lead to the products, and those were at most 0.5 eV lower.", "As a test of the program alone, VASP made r²SCAN+rVV10 single points on the same structures for 1099 steps of smaller fragments without spin. Its barriers differed from our DFT code's by a mean 0.004 eV (0.6% of their mean size), and by at most 0.03."], "outcome": "The top is a saddle that was converged on DFT's forces, with a negative curvature along its mode. DFT relaxations from its two sides gave the structures before and after it. Those could stop at 0.05 eV/Å, so either may be a shelf and no true minimum. The saddle's mode hardly changes the reacting C–F distance, so it's mainly another motion, such as a turn, a slide or an approach to the slab.", "top_above_the_reactants_eV": {"rev-vdW-DF2": 0.39, "r²SCAN+rVV10": 0.43, "optB88-vdW": 0.36, "RPBE": 0.27, "range": "0.16 eV, 44% of their mean size (0.07 eV without RPBE)"}, "reaction_energy_eV": {"rev-vdW-DF2": -1.15, "r²SCAN+rVV10": -1.25, "optB88-vdW": -1.19, "RPBE": -1.14, "range": "0.11 eV, 9% of their mean size (0.10 eV without RPBE)", "signs": "agree"}, "rates": {"about": "By transition-state theory, at kT/h over the highest in free energy of the top and the two sides, with no tunnelling, diffusion or count of equivalent paths. Where two fragments meet, a constant is per site, and is to be multiplied by both coverages. The adsorbate's atoms vibrate harmonically on a rigid slab, with imaginary modes and those under 50 cm⁻¹ raised to that, which understates the entropy of what is loosely bound.", "°C": [200, 300, 400], "forward": {"rev-vdW-DF2_zero_point_change_to_the_top_eV": -0.02, "rev-vdW-DF2_prefactor_over_the_top_at_300_°C_per_s": "1.0e+13", "log10_rate_constant_per_s": {"rev-vdW-DF2": [9.1, 9.8, 10.3], "r²SCAN+rVV10": [8.7, 9.5, 10.0], "optB88-vdW": [9.4, 10.1, 10.5], "RPBE": [10.3, 10.8, 11.2], "range": [1.6, 1.3, 1.2], "range_without_RPBE": [0.7, 0.6, 0.5]}}, "backward": {"rev-vdW-DF2_zero_point_change_to_the_top_eV": 0.02, "rev-vdW-DF2_prefactor_over_the_top_at_300_°C_per_s": "3.5e+12", "log10_rate_constant_per_s": {"rev-vdW-DF2": [-4.0, -1.2, 0.9], "r²SCAN+rVV10": [-5.6, -2.4, -0.2], "optB88-vdW": [-4.2, -1.3, 0.8], "RPBE": [-2.7, -0.1, 1.8], "range": [2.9, 2.3, 2.0], "range_without_RPBE": [1.6, 1.2, 1.1]}}}, "in_rev-vdW-DF2": {"apart": {"CFO*": "O to 1 Rh; C to 1 Rh", "CO*": "C to 2 Rh", "F*": "F to 2 Rh"}, "along_the_path": {"before": {"eV_against_the_top_on_the_structures_mesh": -0.39, "parting_C2–F3_Å": 1.35, "bonded": "O to 1 Rh; C to 1 Rh"}, "top": {"eV_against_the_top_on_the_structures_mesh": 0.0, "parting_C2–F3_Å": 1.42, "bonded": "C to 1 Rh"}, "after": {"eV_against_the_top_on_the_structures_mesh": -1.37, "parting_C2–F3_Å": 4.22, "bonded": "C to 1 Rh; F to 2 Rh"}}, "at_the_top": {"bonds_to_the_slab_Å": {"C2–Rh(s)": [1.96]}, "own_bonds_Å": {"O1–C2": 1.19, "C2–F3": 1.42}, "bader_charge_e": -0.37, "bader_charges_e": {"O1": -1.1, "C2": 1.33, "F3": -0.59}, "work_function_eV": {"clean": 5.15, "with_it": 5.83}, "d_band_centre_of_the_bonded_atoms_when_clean_eV": -1.59, "largest_move_of_a_slab_atom_Å": 0.03, "wavenumbers_cm-1": "57i 24 54 186 267 460 586 801 1714", "structure_Å": "O1 0.00 0.00 2.70; C2 0.62 -0.68 1.94; F3 1.72 -1.43 2.46; Rh(s) 0.39 -0.93 0.01"}}, "run_times": ["a search for a fragment's poses with the learned potential PET-MAD (75 atoms): 397 s on 16 vCPUs (AMD EPYC).", "a search for a step's saddles with the learned potential PET-MAD (75 atoms): 1,022 s on 16 vCPUs (Intel Xeon).", "rev-vdW-DF2 search for a saddle and its ends in our DFT code, with the learned potential PET-MAD choosing the steps (75 atoms): 792 s on 16 vCPUs (AMD EPYC).", "rev-vdW-DF2 relaxation of a slab in our DFT code (72 atoms): 34 s on 16 vCPUs (AMD EPYC).", "rev-vdW-DF2 single point on a slab in our DFT code, with a search for lower electronic states, 3 runs (72 to 75 atoms): 25 to 510 s each on 16 vCPUs (AMD EPYC, Intel Xeon).", "r²SCAN+rVV10 single point on a slab in our DFT code, with a search for lower electronic states, 2 runs (72 to 75 atoms): 122 to 300 s each on 16 vCPUs (AMD EPYC, Intel Xeon).", "optB88-vdW single point on a slab in our DFT code, with a search for lower electronic states, 2 runs (72 to 75 atoms): 38 to 187 s each on 16 vCPUs (AMD EPYC, Intel Xeon).", "RPBE single point on a slab in our DFT code, with a search for lower electronic states, 2 runs (72 to 75 atoms): 29 to 58 s each on 16 vCPUs (AMD EPYC).", "searches for saddles and their ends with a learned potential, and not DFT (75 atoms): 43 s on one shared H100.", "rev-vdW-DF2 force constants of an adsorbate by finite differences in our DFT code (75 atoms): 878 s on 16 vCPUs (Intel Xeon)."]}